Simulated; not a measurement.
{"formula": "CsN3O4", "space_group": "Pca2_1", "property": "band gap under pressure", "method": {"name": "r²SCAN, from cells of slightly less and more volume with the shape and atoms relaxed, at 0 K", "program": "dft", "known_error": "In our tests of r²SCAN on nine mostly stiff crystals without moments, the gap's dE/d ln V was on average 1.0 eV from the measured one and its dE/dP 7 meV per GPa, though a soft crystal's error per GPa can be many times that."}, "notes": ["The remaining notes are on the crystal's structure and ground state.", "The gap in r²SCAN is typically 20 to 30% too narrow, by our tests."], "caution": "Some of these results are doubtful; see the notes after them.", "structure": {"cell": {"a": 14.88, "b": 7.783, "c": 9.088}, "sites": [["Cs", "4a", 0.0396, 0.0737, 0], ["Cs", "4a", 0.1555, 0.4274, 0.4021], ["N", "4a", 0.0616, 0.6581, 0.9045], ["N", "4a", 0.089, 0.5894, 0.774], ["N", "4a", 0.1089, 0.604, 0.0256], ["N", "4a", 0.1993, 0.0715, 0.6844], ["N", "4a", 0.199, 0.9392, 0.3413], ["N", "4a", 0.2138, 0.9566, 0.7959], ["O", "4a", 0.0327, 0.609, 0.6741], ["O", "4a", 0.1022, 0.7022, 0.1317], ["O", "4a", 0.1184, 0.1093, 0.671], ["O", "4a", 0.1377, 0.0394, 0.309], ["O", "4a", 0.1475, 0.4643, 0.0322], ["O", "4a", 0.1631, 0.525, 0.7527], ["O", "4a", 0.1883, 0.8188, 0.4278], ["O", "4a", 0.2428, 0.1269, 0.1005]], "relaxed_in": "r²SCAN", "starting_structure": "a measured one from the Crystallography Open Database"}, "values": {"gap_slope_with_pressure_meV_per_GPa": -30.1, "gap_slope_with_log_volume_eV": 0.42, "least_direct_gap_slope_with_log_volume_eV": 0.4, "hydrostatic_bulk_modulus_GPa": 14.0}, "ground_state": {"method": "r²SCAN", "program": "dft", "energy_above_hull_meV_per_atom": 248, "band_gap_eV": 3.39, "magnetic_order": "none"}, "notes_on_the_results": {"notes": ["With 2% less and more volume (steps of 0.02 in ln V), and the shape and atoms relaxed, the pressure changes by +0.30 and −0.26 GPa, which is a bulk modulus of 14.0 GPa. Each 1% of volume changes a by 0.26%, b by 0.42% and c by 0.32%.", "The r²SCAN gap changes by −9 meV when squeezed and by +8 meV when stretched, so dE/d ln V is 0.42 eV and dE/dP is −30.1 meV per GPa.", "The least direct gap changes by −8 meV when squeezed and by +8 meV when stretched, so its dE/d ln V is 0.40 eV and its dE/dP is −28.4 meV per GPa.", "A slope of under 1 eV in the volume is within the method's error, so even its sign is unsure."]}, "run_times": {"this_property": ["r²SCAN relaxation in a fixed cell, 6 runs (64 atoms, 48 k-points): from 43 s (4 steps) to 6.5 min (8 steps) on 16 vCPUs, summing to 15 min.", "r²SCAN single point with band energies, 3 runs (64 atoms, 12 k-points): from 30 s (bands at 18 k-points) to 68 s (bands at 34 k-points) on 16 vCPUs (Intel Xeon), summing to 2.2 min.", "Together these used 4.6 vCPU-hours."]}}